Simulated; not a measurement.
{"formula": "ZnBeGe2N4", "space_group": "I-4", "property": "point defect", "of": {"defect": "Zn on Be's site"}, "method": {"name": "HSE06 supercell at one k-point, with the atoms held where r²SCAN left them after a search in PBEsol, and corrected for its size", "program": "VASP 6.6.1, with our DFT code for the band gap and the permittivities, and pydefect 0.10.1 for the correction"}, "notes": ["Charges from +2 to −2 were calculated, in a supercell of 80 atoms whose images lie 9.7 Å apart. There, at one mean-value k-point, away from Γ, VASP relaxed 15 defect structures with PBEsol, and then, with r²SCAN, the best at each charge that the defect held. A relaxation stops, often at its first step in the second functional, once it is predicted to gain under 4 meV more in the first or 8 meV in the second, and that gain is counted. One that runs out of steps may have up to 50 meV left. The size correction (after Kumagai and Oba) uses a static permittivity of 9.7 to 9.8 by axis.", "VASP then ran HSE06 on one of the defect's structures and on the perfect cell, with the atoms held. Those are the states that were stable in r²SCAN or might become so, and the hybrid hasn't tested any other charge. The valence-band top is the perfect cell's highest level, moved by r²SCAN's step from its k-point to the true top, and the gap of 3.8 eV is HSE06's by our DFT code.", "An electron that might trap itself beside it wasn't sought. Only the nearest neighbours are listed, so longer bonds may be left out.", "The remaining notes are on the crystal's structure and ground state.", "The gap in r²SCAN is typically 20 to 30% too narrow, by our tests."], "caution": "Some of these results are doubtful; see the notes after them.", "values": {"host_band_gap_eV": 3.83, "stable_charges": [0], "transition_levels": []}, "structure": {"cell": {"a": 4.352, "c": 8.648}, "sites": [["Zn", "2a", 0, 0, 0], ["Be", "2c", 0, 0.5, 0.25], ["Ge", "2b", 0, 0, 0.5], ["Ge", "2d", 0, 0.5, 0.75], ["N", "8g", 0.2286, 0.2429, 0.3658]], "relaxed_in": "r²SCAN", "starting_structure": "a calculated one from the Open Quantum Materials Database"}, "ground_state": {"method": "r²SCAN", "program": "our DFT code", "energy_above_hull_meV_per_atom": 38, "magnetic_order": "none"}, "notes_on_the_results": {"notes": ["The defect is neutral at every Fermi level, with no level found in the gap. No positive state was found to be stable in the gap. No negative state was found to be stable in the gap.", "Counting from the valence-band top, the study from r²SCAN's energies, in the same gap, has no level in the gap.", "At a charge of 0, it has 4 N at 1.99 Å, where Be had 4 N at 1.80 Å.", "HSE06 often makes so wide a gap too narrow, by a few tenths of an eV or, in the widest, by over 2 eV, so levels may lie further from one edge or both than is given, and one just inside the true gap may be missed."], "on_the_method": {"known_error": "This sort of defect wasn't checked systematically, but donors' levels deeper than 0.1 eV were 0.3 eV from measured ones on average, and anion vacancies' 0.5 eV."}}, "run_times": {"this_property": ["Our DFT code, r²SCAN single point (8 atoms, 128 k-points): 4 s on 4 vCPUs (AMD EPYC 9R45).", "Our DFT code, HSE06 single point (8 atoms, 128 k-points): 15 s on 16 vCPUs (AMD EPYC).", "Our DFT code, r²SCAN single point with band energies (8 atoms, 245 k-points, bands at 4 k-points): 8 s on 4 vCPUs (AMD EPYC).", "Our DFT code, r²SCAN DFPT Γ-point phonons, permittivity and Born charges with their ground state (8 atoms, 6×6×6 k-mesh, further k-points of its own for the field's response): 18 s on 16 vCPUs (AMD EPYC).", "pydefect, finite-size charge corrections, 14 runs: 2 s each on 4 vCPUs (AMD EPYC), summing to 28 s.", "Its runs, timed or not, include those on the perfect crystal, and the semilocal search for the defect's structures."]}}